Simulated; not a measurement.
{"formula": "Sc8CP3Se4", "space_group": "R-3m", "property": "relaxed structure and formation energy", "method": {"name": "r²SCAN", "program": "dft", "known_error": "On compounds other than oxides and halides in our tests, it missed measured formation enthalpies by 0.06 eV per atom and volumes by 1.6% on average. Its competing phases and elements may have used any of our builds. Put on one zero, their energies agreed within 0.13 meV per atom in nine of ten, but about one magnetic run in fifty ended in another state."}, "notes": ["A learned potential took the relaxation's first steps, and DFT finished it. No distortion of lower symmetry was looked for, except any that an order of spins or orbitals brings, so the crystal may be unstable against one.", "The hull is built from a list of measured and predicted phases of these elements, in the same method. Most of those were relaxed by a learned potential and then loosely by DFT, which in a few left the potential's cell as it was.", "In our tests the cohesive energies of 22 transition metals missed by 0.4 eV per atom on average, and a compound carries its elements' errors in proportion.", "The states at the Fermi level are averaged over about 0.1 eV.", "A label such as Sc1 counts that element's sites, in the structure's order.", "Our list of phases has no other structure of this formula, so none was compared."], "values": {"formation_energy_eV_per_atom": -1.717, "energy_above_hull_meV_per_atom": 26, "cohesive_energy_eV_per_atom": 5.47, "band_gap_eV": 0.0, "states_at_fermi_level_per_eV_per_atom": 0.36, "unenhanced_sommerfeld_coefficient_mJ_per_K2_per_mol_of_atoms": 0.85, "density_g_per_cm3": 4.31, "volume_Å3_per_atom": 18.81, "magnetic_order": "none", "dimensions_of_bonding": 3, "is_polar": false, "nearest_neighbours_Å": {"Sc–C": 2.41, "Sc–P": 2.58, "Sc–Se": 2.74}, "neighbours": {"Sc1": "3 P at 2.58 Å, 3 Se at 2.75 Å and 3 Sc at 3.59 Å [ScP₃Se₃ octahedron, angles 86 to 93°]", "Sc2": "1 C at 2.41 Å, 2 P at 2.60 Å, 3 Se (2 at 2.74 and 1 at 2.92 Å) and 5 Sc (2 at 3.34, 2 at 3.47 and 1 at 3.59 Å) [ScCP₂Se₃ octahedron, angles 82 to 96°]", "C": "6 Sc at 2.41 Å", "P": "6 Sc (2 at 2.58 and 4 at 2.60 Å)", "Se1": "6 Sc at 2.92 Å", "Se2": "6 Sc (4 at 2.74 and 2 at 2.75 Å)"}, "lowest_mixture_of_other_formulas": [{"formula": "Sc2PSe", "space_group": "P6_3/mmc", "share_of_atoms": 0.75, "formation_energy_eV_per_atom": -1.861, "structure_is_by_analogy": true}, {"formula": "Sc2CSe", "space_group": "P6_3/mmc", "share_of_atoms": 0.25, "formation_energy_eV_per_atom": -1.387, "structure_is_from": "OQMD"}], "energy_above_that_mixture_meV_per_atom": 26}, "structure": {"cell": {"a": 7.463, "c": 18.716}, "sites": [["Sc", "6c", 0, 0, 0.2576], ["Sc", "18h", 0.1549, 0.8451, 0.0714], ["C", "3a", 0, 0, 0], ["P", "9e", 0.5, 0, 0], ["Se", "3b", 0, 0, 0.5], ["Se", "9d", 0.5, 0, 0.5]], "relaxed_in": "r²SCAN", "before_relaxation": {"source": "a calculated one from the Alexandria database", "space_group": "R-3m", "cell": {"a": 7.477, "c": 18.779}, "sites": [["Sc", "6c", 0, 0, 0.2578], ["Sc", "18h", 0.1547, 0.8453, 0.0711], ["C", "3a", 0, 0, 0], ["P", "9e", 0.5, 0, 0], ["Se", "3b", 0, 0, 0.5], ["Se", "9d", 0.5, 0, 0.5]]}}, "notes_on_the_results": {"notes": ["Through its 3 P and 3 Se, Sc1 shares edges with 12 Sc, and corners with 6 Sc (Sc–P/Se–Sc 180°). Through its 1 C, 2 P and 3 Se, Sc2 shares edges with 12 Sc, and corners with 6 Sc (Sc–C/P/Se–Sc 180°).", "The formation energy is relative to hcp Sc (ferromagnetic in r²SCAN, unlike the real metal; the moments lower that metal by about 40 meV per Sc atom), graphite, black P (measured enthalpies usually start from red P or else from white P, which lies higher) and trigonal Se.", "No lower state came from starting with parallel spins."]}, "run_times": {"relaxation_and_ground_state": ["The learned potential PET-MAD, first guess at the structure, which DFT may not use (16 atoms): 11 s on 4 vCPUs (AMD EPYC).", "r²SCAN single point, 4 runs (16 atoms): from 13 s (3×3×3 k-mesh, spin-polarised) to 28 s (5×5×5 k-mesh, spin-polarised, light settings) on 4 vCPUs (AMD EPYC), summing to 75 s.", "r²SCAN single point (16 atoms, 9×9×9 k-mesh): 18 s on 16 vCPUs (AMD EPYC).", "r²SCAN relaxation (16 atoms, 5×5×5 k-mesh, 5 steps): 11 s on 16 vCPUs (AMD EPYC).", "r²SCAN single point with band energies (16 atoms, 196 k-points, bands at 101 k-points): 15 s on 16 vCPUs (AMD EPYC).", "Together these used 17 vCPU-minutes."]}}